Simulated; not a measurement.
{"property": "core-level binding energies and their shifts (XPS)", "surface": "β-Si₃N₄(0001) with 6.0 F and 6.0 NH per nm²", "species": "F2 (fluorine), after a reaction on the surface. It is split into F (bonded to the surface's N) and F (bonded to the surface's Si). Within the adsorbate 1 F–F bond opened. Within the slab 1 Si–N bond opened.", "structure_from": "r²SCAN+rVV10 in our DFT code relaxed it, after a search with a learned potential. That search was for the whole adsorbate and met this product on the way, so other products may lie lower, and the barrier to it wasn't calculated. In that functional it lies at -2.37 eV from the clean slab and the free adsorbate.", "series": ["Core levels of the products of the adsorption of fluorinating gases on β-Si₃N₄(0001) with 6.0 F and 6.0 NH per nm², changing the gas", "Core levels of the products of the adsorption of F2 on β-Si₃N₄(0001), changing how the surface is ended"], "slab": "The slab was cut from the bulk crystal, with five atomic planes. Its lowest layers are held at the bulk's places, and their cut bonds are capped with H. Its top was annealed with the learned potential PET-MAD-S 1.6, and r²SCAN+rVV10 then chose among several forms. Here its cell has 45 Si, 60 N, 27 H and 11 F in all, on 1.50 nm², which makes 0.67 of the added species per nm². The crystal's own narrow channels run straight through the slab, to its held back. Its lowest empty level lies at its back.", "definition": "A binding energy is the energy that takes one electron out of that atom's core shell, with the other electrons relaxed and the nuclei held, as in the main line of an X-ray photoelectron spectrum (XPS). It counts from the clean face's vacuum level, with the substrate's own lines held where they are on the clean face, as spectra are aligned in practice. A measured spectrum counts from the sample's Fermi level, and so lies several eV lower, so it's the distances between the lines here, the substrate's included, that compare with one. A shift is this line less the other, so that a positive one is a higher binding energy. Its initial-state part is the change in the depth of the shell's Kohn–Sham level without a hole, and its final-state part is the rest, which is negative where the hole is better screened. Satellites, multiplets and vibrations are left out.", "method": "Plane-wave PAW DFT in VASP 6.6.1, in r²SCAN, HSE06 and PBEsol, all on that one structure, with a cutoff of 450 eV, real-space projectors, Gaussian smearing of 0.05 eV, the Γ point, and the Coulomb kernel cut off across the vacuum. The PAW files are Si_GW, N_GW, H and F. Each energy is the difference of two self-consistent total energies, with and without the hole (ΔSCF). The hole is spherical and has no spin, and the rest of the core is frozen. The runs have no spin. The electron leaves the slab. Our own classical correction turns the thin slab, with a hole in every cell, into a thick solid with one hole. It treats the hole as a charge in a layered dielectric (after Komsa and Pasquarello, Phys. Rev. Lett. 110, 095505, 2013), whose permittivity is the slab's own answer to a field in r²SCAN. With a hole the bands' fillings are held, with few or no empty bands, so VASP's warnings of too few bands and of their order are expected. The energy is minimised until a step gains under 3 meV, or for at most 16 steps (twice, if those still gain over 30), in PBEsol from the ground state's orbitals, and then in each other functional from the last one's. That aims at the state which grows out of the ground state, though where the hole pulls an empty level down, electrons can drift into it. Charges are Bader's, from critic2, and count the hole's own. They're only a rough guide to a shift, since a hole makes its atom's basin swell, and the border between two atoms of one element moves easily. So a species' gain of Bader electrons overstates what the hole draws from the slab, most of all where its atom is bonded to the surface. A bond here is a distance within about 0.4 Å of the sum of two covalent radii.", "scale": "The calculation gives only differences, so each functional is made to match one measured line of each element, which no shift depends on: F 1s at 694.31 eV in HF gas (as given by Beach, 1985); N 1s at 405.52 eV in NH3 gas (as given by Jana and Herbert, 2023); Si 2p3/2 at 107.1 eV in SiH4 gas (our estimate from the 107.3 eV that Ozaki et al., 2016 give for Si 2p, which we take for the doublet's centre).", "known_errors": "Our lab check was on OH, water and small molecules on oxides, half of them on TiO₂. r²SCAN missed 14 measured shifts between two lines of one element in one sample by 0.30 eV on average, or 11% of their mean size (HSE06 by 0.31 eV and PBEsol by 0.29 eV), and by 1.1 at most, and had the right sign in 14 of the 14 of 0.2 eV or more. It missed 4 distances between lines of unlike elements by 0.34 eV on average, or 0.16% (HSE06 by 0.26 eV and PBEsol by 0.53 eV), and by 0.5 at most. That met our own marks. It had no case like this one, with such a species on this sort of substrate, so these values' errors may be larger. On the molecules by which we chose the PAW files, r²SCAN's shifts differed on average from those of all-electron PySCF, whose whole core relaxes, by 0.03 eV for F (3%; 8 molecules; 0.01 eV in the final-state part alone), 0.04 eV for N (1%; 8 molecules; 0.02 eV in the final-state part alone) and 0.18 eV for Si (7%; 6 molecules; 0.11 eV in the final-state part alone). In tests on a few insulators and semiconductors, a line moved by 0.03 eV on average and 0.16 at most with the holes twice as far apart, at the same coverage (21 holes, in PBEsol); by 0.03 eV on average and 0.10 at most with a thicker slab (9 holes, in PBEsol); by 0.01 eV on average and 0.08 at most with a finer k-mesh (15 holes, in PBEsol); by 0.03 eV on average and 0.13 at most with a cutoff of 600 eV and exact projectors (9 holes, in r²SCAN). Between our thin slabs of one compound, the distance of the substrate's own lines from each other varies by up to about 0.4 eV (0.7 in SrTiO₃). No shift of a surface species from a free molecule was checked against measurements, and such a one also has the error of the face's vacuum level. The lines are for this coverage, and include the field of the species in the other cells. In three PBEsol tests outside metals, a quarter of the coverage moved a line by 0.14 to 0.37 eV, or 14 to 27% of the species' change to the vacuum level. A line also depends on its structure: bonds 0.02 Å shorter moved one molecule's Hf 4f by 0.22 eV.", "substrate": {"about": "Its own lines are of a hole on one atom near the clean slab's middle, which is only 4 Å under its outermost atoms, moved by their initial-state shifts to the mean of that element's atoms there.", "binding_energy_eV": {"Si 2p3/2": {"r²SCAN": 106.79, "HSE06": 106.86, "PBEsol": 106.63}, "N 1s": {"r²SCAN": 402.71, "HSE06": 402.8, "PBEsol": 402.81}}, "standard_deviation_of_those_atoms'_levels_in_r²SCAN_eV": {"Si": 0.01, "N": 0.11}, "electronic_permittivity_in_the_slab's_middle_in_r²SCAN": 4.0, "change_of_the_vacuum_level_from_the_clean_face's_in_r²SCAN_eV": 0.3}, "lines": [{"line": "F 1s", "atom": "F1", "which_is": "F, bonded to N of the surface", "atoms_like_it_with_itself": 1, "bond_lengths_ang": {"surface N": [1.5]}, "height_over_the_clean_face's_outermost_heavy_atom_ang": -2.7, "doubt": "Its energy was slow to settle, probably as electrons drifted into a level that the hole pulls down. So every functional's value may include some or all of that transfer, and a measured line may be split, or lie higher. ", "binding_energy_eV": {"r²SCAN": 690.77, "HSE06": 690.95, "PBEsol": 690.77}, "shifts": [{"from": "free F2's F bonded to F", "eV": {"r²SCAN": -5.97, "HSE06": -5.79, "PBEsol": -6.07}, "initial-state_part_in_r²SCAN_eV": -1.94, "final-state_part_in_r²SCAN_eV": -4.03}], "in_r²SCAN": {"bader_charge_without_and_with_the_hole_e": [-0.43, 0.06], "species'_gain_of_bader_electrons_with_the_hole": 0.49, "correction_for_the_hole's_images_already_included_eV": 1.77}}, {"line": "F 1s", "atom": "F2", "which_is": "F, bonded to Si of the surface", "atoms_like_it_with_itself": 1, "bond_lengths_ang": {"surface Si": [1.59]}, "height_over_the_clean_face's_outermost_heavy_atom_ang": 1.1, "binding_energy_eV": {"r²SCAN": 691.42, "HSE06": 691.37, "PBEsol": 691.36}, "shifts": [{"from": "free F2's F bonded to F", "eV": {"r²SCAN": -5.33, "HSE06": -5.36, "PBEsol": -5.48}, "initial-state_part_in_r²SCAN_eV": -3.56, "final-state_part_in_r²SCAN_eV": -1.77}], "in_r²SCAN": {"bader_charge_without_and_with_the_hole_e": [-0.84, -0.01], "species'_gain_of_bader_electrons_with_the_hole": 0.17, "correction_for_the_hole's_images_already_included_eV": 2.19}}, {"line": "N 1s", "atom": "N3", "which_is": "surface N bonded to 2 Si, and to F of the species", "atoms_like_it_with_itself": 1, "bond_lengths_ang": {"Si": [1.77, 1.78], "species F": [1.5]}, "height_over_the_clean_face's_outermost_heavy_atom_ang": -2.8, "doubt": "Its energy was slow to settle, probably as electrons drifted into a level that the hole pulls down. So every functional's value may include some or all of that transfer, and a measured line may be split, or lie higher. ", "binding_energy_eV": {"r²SCAN": 404.73, "HSE06": 405.17, "PBEsol": 404.71}, "shifts": [{"from": "the substrate's own line", "eV": {"r²SCAN": 2.02, "HSE06": 2.37, "PBEsol": 1.91}, "initial-state_part_in_r²SCAN_eV": 2.24, "final-state_part_in_r²SCAN_eV": -0.22}], "in_r²SCAN": {"bader_charge_without_and_with_the_hole_e": [-1.2, -0.97], "correction_for_the_hole's_images_already_included_eV": 1.77}}, {"line": "Si 2p3/2", "atom": "Si4", "which_is": "surface Si bonded to F and 2 N, and to F of the species", "atoms_like_it_with_itself": 1, "bond_lengths_ang": {"F": [1.59], "N": [1.7, 1.71], "species F": [1.59]}, "height_over_the_clean_face's_outermost_heavy_atom_ang": -0.4, "binding_energy_eV": {"r²SCAN": 108.0, "HSE06": 108.1, "PBEsol": 107.75}, "shifts": [{"from": "the substrate's own line", "eV": {"r²SCAN": 1.21, "HSE06": 1.24, "PBEsol": 1.12}, "initial-state_part_in_r²SCAN_eV": 0.44, "final-state_part_in_r²SCAN_eV": 0.77}], "in_r²SCAN": {"bader_charge_without_and_with_the_hole_e": [3.18, 3.3], "correction_for_the_hole's_images_already_included_eV": 1.99}}], "agreement_of_the_functionals": {"shifts_whose_sign_they_agree_on": 4, "shifts_whose_sign_they_disagree_on": 0, "their_mean_span": "0.26 eV, or 7% of the shifts' mean size"}, "clean_face's_top_atoms'_binding_energies_in_r²SCAN_eV": ["F bonded to Si, 0.0 Å deep: 691.83", "Si bonded to F and 3 N, 1.3 Å deep: 107.45", "N bonded to H and 2 Si, 1.3 Å deep: 403.27", "Si bonded to 4 N, 2.7 Å deep: 106.91", "N bonded to 3 Si, 1.1 Å deep: 402.82", "N bonded to 3 Si, 2.7 Å deep: 402.74"], "structure": {"about": "In Å, with z along the outward normal. The atoms with lines are numbered, and the rest of the species and the slab's nearest atoms follow.", "cell_ang": [[13.158, 0.0, 0.0], [-6.579, 11.395, 0.0], [0.0, 0.0, 20.0]], "atoms": ["F1 0.00 0.00 0.00", "F2 -2.22 -1.02 3.83", "N3 -1.32 0.72 -0.06", "Si4 -2.18 -0.46 2.34", "F -1.57 0.98 2.64", "N -1.35 -1.69 1.53", "N -3.76 -0.32 1.72", "Si -2.01 -0.06 -1.49", "Si -0.44 2.27 0.00", "H -1.07 -2.35 2.26", "N -1.35 -1.65 -1.45", "Si -0.87 -2.43 0.04", "N 0.55 2.23 1.39", "N 0.47 2.23 -1.48", "F -4.04 -2.76 2.70", "N 0.85 -2.66 -0.01", "Si -4.45 -1.88 1.45", "N -1.51 0.79 -2.91", "N -1.54 3.58 0.10", "N -3.72 -0.22 -1.42", "N 2.66 1.19 -0.02", "Si -4.73 1.07 1.45", "H 0.08 2.47 2.25", "H -3.16 2.62 2.18", "Si -3.26 3.37 0.01", "N -3.74 2.45 1.37", "Si -0.49 2.19 -2.91", "Si 2.19 2.00 -1.47"]}, "run_times": ["the ground state of a slab in VASP, in PBEsol and then r²SCAN and then HSE06, with its answer to a field (143 atoms): 1,716 s on 16 vCPUs (Intel Xeon).", "a core hole of a slab in VASP, in PBEsol and then r²SCAN and then HSE06, 4 runs (143 atoms): 934 to 1,361 s each on 16 vCPUs (AMD EPYC)."]}